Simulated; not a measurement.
{"material": "amorphous Si₁₅Sb₉Te₇₆", "family": "selector and phase-change alloys", "design": {"base": "Te", "second": "Si", "second_percent": 15, "third": "Sb", "third_percent": 9, "fourth": null, "fourth_percent": 0}, "nominal_atomic_percent": {"Sb": 9.0, "Si": 15.0, "Te": 76.0}, "method": "One cell of this glass, which learned potentials quenched from the melt and DFT then relaxed. One cell's values scatter about the glass's. The melts were cooled under a load, which was chosen to bring six trial glasses near their measured densities. So fast a quench leaves more disorder than a real glass has, and the composition may really crystallise or unmix. VASP then calculated the cells in r²SCAN+rVV10 at one k-point, without spin. A learned potential proposes how the ions follow a strain or a field, and directions in which it slides are pinned. That can leave one cell's modulus a fifth too high. The moduli are Voigt's averages, an upper bound. Neighbours are counted within 0.4 Å of the sum of their covalent radii but not across four-membered rings, and their means are over the atoms. The mean bond length averages each kind of bond's median. The formation energy is from the elements' crystals and molecules, with no correction. The electrons' responses are plain r²SCAN's. The spectrum is of independent electrons on a finer mesh, with the empty bands raised by HSE06's shift. Tauc's line is fitted where α is 100,000 to 400,000 per cm. The index is at 1550 nm, from that spectrum alone. The index leaves out the defects' absorption, below the Tauc gap or under 0.25 eV in r²SCAN. A nearly gapless cell's index can be a fifth from the others'.", "check_against_measurements": {"summary": "Against measurements on chalcogenide films and glasses, this method's mean error, and its root-mean-square error in a change, were: density 3% low and 4% (32 cases, and 1 with no value); Young's modulus 14% low and 20% (32 cases); index 7% high and 11% (18 cases); dielectric constant κ 4% high and 24% (8 cases, and 2 with no value); Tauc gap 22% low and 29% (27 cases). Over amorphous materials of all sorts, they were 1% high and 2% for 50 bond lengths, and 1% high and 13% for 53 coordination numbers. Between like materials the Tauc gap did no better than predicting no change. There were too few cases to judge dielectric constant κ. No formation energy or thermal conductivity was compared.", "properties": {"density": {"bar": "met", "least_change_taken_as_resolved": "10%"}, "Young's modulus": {"bar": "missed, with an error in a change of 20%, against a bar of 13% and 44% for predicting no change", "least_change_taken_as_resolved": "22%"}, "refractive index": {"bar": "missed, with an error in a change of 11%, against a bar of 3.5% and 22% for predicting no change", "least_change_taken_as_resolved": "13%"}, "mean bond length": {"bar": "missed, with an error in a change of 2.7% among films, against a bar of 2% and 22% for predicting no change", "least_change_taken_as_resolved": "4%"}, "mean coordination number": {"bar": "missed, with an error in a change of 13% (15% among films), against a bar of 10% and 69% for predicting no change", "least_change_taken_as_resolved": "17%"}}, "failed": {"Tauc gap, between like materials": "an error in a change of 29%, against a bar of 9% and 24% for predicting no change"}}, "atoms_in_the_cell": {"Sb": 10, "Si": 15, "Te": 77}, "density_g_per_cm3": 5.083, "youngs_modulus_gpa": 14.295, "mean_coordination": 2.51, "mean_bond_length_angstrom": 2.709, "formation_energy_ev_per_atom": 0.047, "bulk_modulus_gpa": 13.522, "shear_modulus_gpa": 5.399, "failures": [], "structure_from_the_learned_potential": {"cubic_cell_side_angstrom": 15.32, "positions_angstrom": {"Sb": [[0.408, 1.749, 10.187], [3.411, 8.764, 1.793], [9.136, 6.545, 11.704], [7.058, 3.782, 13.577], [14.281, 9.859, 8.214], [3.749, 2.878, 0.592], [4.304, 3.403, 10.421], [13.167, 15.238, 5.709], [13.572, 13.723, 9.204], [12.679, 2.376, 12.553]], "Si": [[12.418, 4.996, 9.843], [8.057, 4.341, 5.24], [10.664, 2.427, 5.151], [7.079, 13.068, 15.306], [13.352, 7.677, 2.808], [0.018, 9.788, 0.309], [9.948, 13.14, 8.128], [4.588, 15.187, 9.62], [7.268, 12.552, 5.558], [9.635, 10.055, 10.036], [5.705, 13.442, 12.461], [10.778, 11.47, 6.718], [10.659, 14.648, 14.394], [6.895, 7.665, 10.75], [5.382, 6.07, 3.513]], "Te": [[4.244, 6.035, 1.26], [13.471, 8.759, 14.392], [11.521, 12.349, 13.784], [13.007, 2.801, 5.989], [7.746, 6.469, 14.329], [1.175, 9.34, 6.477], [3.52, 12.433, 11.665], [14.399, 4.156, 2.904], [15.108, 0.14, 3.55], [6.741, 15.177, 10.942], [7.422, 11.745, 13.207], [12.699, 0.235, 0.258], [13.131, 11.998, 6.113], [0.157, 15.109, 7.645], [7.156, 9.857, 9.498], [1.855, 4.543, 9.332], [10.338, 12.431, 10.493], [11.103, 8.603, 3.34], [1.5, 12.077, 6.058], [0.127, 12.775, 3.077], [5.219, 8.264, 12.554], [4.318, 4.559, 12.991], [10.665, 0.176, 4.032], [0.422, 11.753, 9.753], [6.627, 14.631, 4.23], [14.308, 15.005, 11.732], [10.368, 9.086, 12.194], [1.145, 5.682, 12.094], [10.427, 6.132, 0.183], [12.413, 5.432, 12.262], [10.018, 0.772, 12.488], [3.797, 7.852, 8.54], [15.171, 12.379, 0.165], [4.947, 1.431, 7.683], [6.357, 11.772, 2.062], [10.325, 3.5, 14.496], [5.435, 10.785, 5.555], [8.026, 6.732, 6.021], [10.103, 5.585, 8.854], [9.38, 11.554, 4.6], [7.46, 13.233, 7.955], [11.005, 2.008, 1.597], [3.414, 11.912, 3.969], [5.829, 5.99, 9.17], [0.087, 9.187, 2.775], [0.586, 3.319, 0.686], [5.204, 14.669, 14.625], [1.658, 5.822, 5.14], [2.79, 8.321, 11.089], [12.723, 2.509, 9.68], [14.125, 6.011, 8.344], [3.026, 0.895, 11.351], [9.942, 9.696, 1.024], [2.442, 3.633, 6.565], [8.852, 14.581, 0.887], [10.847, 9.229, 7.939], [3.984, 7.406, 5.142], [4.282, 14.843, 5.699], [8.735, 2.471, 6.781], [13.256, 6.638, 5.015], [11.74, 11.784, 1.138], [6.04, 9.296, 0.83], [13.603, 6.066, 0.858], [5.759, 3.732, 4.377], [14.749, 10.473, 12.158], [1.589, 0.425, 0.219], [6.619, 2.953, 0.891], [14.657, 8.035, 10.442], [2.254, 9.24, 14.592], [9.988, 4.312, 3.589], [11.046, 0.022, 8.093], [8.484, 3.842, 10.347], [7.479, 7.479, 3.393], [3.957, 12.874, 8.934], [0.396, 3.024, 12.785], [2.716, 13.038, 15.055], [3.248, 0.798, 2.431]]}}, "structure_relaxed_by_dft": {"cubic_cell_side_angstrom": 15.529, "positions_angstrom": {"Sb": [[0.012, 1.78, 10.124], [4.017, 8.738, 1.585], [8.953, 6.674, 12.043], [8.474, 2.963, 14.178], [14.343, 9.875, 8.204], [5.178, 3.185, 0.434], [3.946, 3.352, 10.264], [13.6, 15.276, 5.645], [13.593, 13.746, 9.307], [12.64, 2.904, 12.392]], "Si": [[12.351, 5.317, 9.688], [8.411, 4.473, 5.521], [10.978, 2.433, 5.349], [7.066, 13.26, 0.079], [13.771, 7.635, 2.693], [0.27, 9.928, 0.407], [9.991, 13.31, 8.257], [4.295, 15.236, 9.648], [7.305, 12.64, 5.68], [9.571, 10.31, 10.359], [5.539, 13.916, 12.809], [10.862, 11.566, 6.949], [10.62, 14.715, 14.887], [6.849, 7.804, 10.867], [5.621, 6.03, 3.769]], "Te": [[4.159, 5.785, 1.7], [13.751, 9.101, 14.695], [11.698, 12.516, 14.137], [13.418, 2.615, 5.987], [7.435, 6.322, 14.593], [1.21, 9.459, 6.609], [3.26, 12.901, 12.327], [14.133, 3.811, 2.248], [0.318, 15.431, 3.718], [6.369, 0.072, 11.089], [7.318, 12.172, 13.362], [12.712, 0.228, 0.3], [13.2, 11.931, 6.132], [0.052, 15.046, 7.762], [7.154, 10.004, 9.613], [1.657, 4.567, 9.085], [10.223, 12.742, 10.712], [11.623, 8.645, 3.598], [1.598, 12.154, 6.06], [0.345, 12.722, 3.295], [5.15, 8.362, 12.68], [3.595, 4.58, 12.804], [10.7, 0.201, 4.17], [0.336, 11.833, 9.833], [6.65, 14.652, 4.256], [14.159, 15.281, 11.643], [10.161, 9.313, 12.55], [1.347, 5.996, 12.006], [10.015, 6.57, 0.126], [12.51, 5.759, 12.152], [9.529, 0.497, 13.051], [3.86, 7.952, 8.63], [0.088, 12.489, 0.106], [4.673, 1.193, 7.612], [6.349, 11.664, 1.964], [10.983, 4.002, 15.016], [5.56, 10.786, 5.643], [8.248, 6.926, 6.146], [9.875, 5.936, 9.108], [9.462, 11.618, 4.819], [7.495, 13.434, 8.057], [11.192, 1.91, 1.921], [3.526, 11.76, 3.971], [5.844, 6.06, 9.315], [0.29, 9.155, 2.829], [0.752, 4.276, 0.536], [5.405, 15.109, 15.05], [1.808, 6.017, 5.155], [2.788, 8.5, 11.149], [12.537, 2.794, 9.535], [13.92, 6.439, 8.111], [2.645, 0.915, 11.248], [10.492, 9.872, 1.444], [2.262, 3.649, 6.447], [9.059, 14.191, 1.291], [10.97, 9.436, 8.378], [4.233, 7.382, 5.379], [4.208, 14.914, 5.533], [9.143, 2.619, 7.09], [14.09, 5.71, 4.333], [12.256, 12.049, 1.265], [6.567, 9.243, 0.484], [13.685, 6.568, 0.396], [6.144, 3.712, 4.649], [15.138, 10.572, 12.208], [1.778, 1.721, 0.369], [7.711, 2.635, 1.378], [14.79, 8.195, 10.571], [2.392, 9.084, 14.843], [10.321, 4.395, 3.854], [11.268, 15.413, 7.969], [8.402, 4.019, 10.484], [7.696, 7.428, 3.455], [3.891, 12.832, 9.334], [15.487, 3.072, 12.74], [2.716, 13.435, 15.351], [3.692, 1.841, 2.383]]}}, "run_times": ["melt and quench on a learned NEP in LAMMPS, and an anneal on PET-MAD-S 1.6, 6 runs (97 to 102 atoms): 750 to 1,204 s each on 4 vCPUs (AMD EPYC, Intel Xeon).", "r²SCAN+rVV10 relaxation in VASP, 6 runs (97 to 102 atoms): 770 to 3,952 s each on 16 vCPUs (AMD EPYC, Intel Xeon).", "r²SCAN response to a field in VASP, 2 runs (97 to 98 atoms): 4,866 to 8,885 s each on 16 vCPUs (AMD EPYC).", "r²SCAN+rVV10 force constants in VASP, 2 runs (97 to 98 atoms): 674 to 853 s each on 16 vCPUs (AMD EPYC).", "r²SCAN+rVV10 elastic constants in VASP, 6 runs (97 to 102 atoms): 988 to 1,334 s each on 16 vCPUs (AMD EPYC, Intel Xeon).", "HSE06 levels in VASP, 4 runs (97 to 102 atoms): 152 to 244 s each on 16 vCPUs (AMD EPYC, Intel Xeon).", "r²SCAN optical spectrum in VASP, 4 runs (97 to 102 atoms): 471 to 1,126 s each on 16 vCPUs (AMD EPYC, Intel Xeon).", "r²SCAN response to a field in VASP, with no result, 2 runs: 110 to 133 s each on 16 vCPUs (AMD EPYC)."]}